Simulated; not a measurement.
{"formula": "BaGa2O3S", "space_group": "Imm2", "property": "phonon spectrum", "method": {"name": "harmonic phonons by finite displacements in r²SCAN", "program": "The DFT code for the forces and phonopy 4.13 for the interpolation, with our own scripts for the force constants and sums", "known_error": "In our tests of r²SCAN on insulators without moments, the highest optical frequency at Γ, without any longitudinal shift, was typically 1.3% from the measured one (91 crystals) and the entropy at 298 K 1.2% (62), with nine in ten within about 6 and 4%, but one soft polar mode was 30% too low."}, "notes": ["The force constants are from frozen waves at 5 distinct wavevectors, on a superlattice that is at least 11 Å across.", "The LO–TO splitting is from Born charges and ε∞ found by perturbation theory with r²SCAN.", "The optical frequencies at Γ are without the shift of the longitudinal modes.", "The sums over the modes are given whether or not the crystal survives to each temperature, and leave out anharmonicity and thermal expansion.", "An instability between the calculated wavevectors could be missed, as could a weak one to a uniform strain.", "The Debye temperature is that of a Debye spectrum with the same mean frequency, and can lie far from the usual one, which rests on the sound waves.", "The dispersion's lines are in the reciprocal axes of the conventional cell, and run from Γ up to the wave that doubles the primitive cell. A point with * is interpolated, which is least sure for the lowest branches, and can make a real mode imaginary. At ζ = 0 the longitudinal modes have their shift for that direction.", "Wavevectors q are in the reciprocal axes of the conventional cell. After ≡ comes the shortest equivalent one.", "The remaining notes are on the crystal's structure and ground state.", "The gap in r²SCAN is typically 20 to 30% too narrow, by our tests."], "values": {"has_imaginary_modes": false, "highest_frequency_cm-1": 810, "optical_frequencies_at_gamma_cm-1": [68, 74, 88, 97, 102, 109, 110, 113, 128, 138, 162, 172, 177, 185, 188, 217, 221, 228, 239, 243, 274, 277, 289, 329, 335, 361, 368, 371, 393, 447, 478, 513, 522, 659, 659, 668, 689, 772, 776], "highest_longitudinal_frequency_at_gamma_cm-1": 810, "frequencies_at_zone_boundary_cm-1": {"q = (0, 0, 1) ≡ (0, 1, 0)": [39, 64, 68, 74, 79, 87, 92, 94, 104, 106, 113, 114, 132, 159, 180, 187, 194, 210, 220, 220, 222, 224, 245, 254, 266, 312, 316, 355, 357, 361, 387, 413, 457, 461, 507, 560, 656, 663, 665, 711, 766, 796], "q = (1/2, 1/2, 0)": [52, 59, 64, 66, 75, 86, 89, 94, 95, 107, 116, 120, 136, 161, 178, 182, 192, 198, 205, 210, 239, 239, 253, 266, 282, 308, 328, 355, 361, 376, 381, 390, 460, 463, 520, 541, 663, 664, 676, 695, 770, 796], "q = (1/2, 0, 1/2)": [56, 58, 73, 75, 81, 82, 87, 91, 99, 107, 114, 140, 149, 154, 165, 170, 188, 192, 204, 210, 215, 236, 251, 272, 278, 294, 327, 344, 352, 364, 381, 387, 484, 492, 501, 526, 659, 668, 684, 710, 771, 791], "q = (0, 1/2, 1/2)": [59, 64, 72, 76, 81, 84, 90, 90, 104, 108, 124, 130, 145, 146, 157, 176, 180, 197, 214, 216, 233, 237, 249, 254, 281, 294, 322, 331, 361, 371, 379, 390, 486, 494, 494, 529, 658, 666, 688, 713, 770, 785]}, "dispersion_cm-1": {"(ζ, 0, 0)": {"ζ = 0": [0, 0, 0, 68, 85, 88, 97, 102, 110, 113, 125, 128, 138, 162, 172, 182, 185, 188, 217, 221, 227, 239, 243, 277, 289, 306, 329, 361, 361, 368, 371, 393, 447, 478, 513, 529, 659, 668, 685, 689, 772, 810], "ζ = 1/2*": [37, 50, 58, 70, 79, 81, 86, 91, 102, 111, 114, 124, 142, 168, 176, 179, 179, 193, 205, 226, 234, 241, 243, 272, 276, 306, 324, 355, 359, 375, 380, 397, 454, 467, 510, 544, 661, 666, 676, 697, 770, 803], "ζ = 1": [39, 64, 68, 74, 79, 87, 92, 94, 104, 106, 113, 114, 132, 159, 180, 187, 194, 210, 220, 220, 222, 224, 245, 254, 266, 312, 316, 355, 357, 361, 387, 413, 457, 461, 507, 560, 656, 663, 665, 711, 766, 796]}, "(0, ζ, 0)": {"ζ = 0": [0, 0, 0, 73, 74, 88, 102, 109, 110, 113, 115, 129, 138, 162, 172, 177, 185, 202, 217, 221, 229, 239, 243, 274, 289, 327, 329, 335, 368, 371, 374, 412, 447, 478, 522, 552, 659, 659, 668, 710, 772, 776], "ζ = 1/2*": [37, 43, 67, 74, 76, 85, 95, 100, 105, 105, 110, 124, 142, 146, 180, 186, 196, 205, 215, 216, 228, 239, 240, 270, 272, 314, 324, 345, 363, 369, 382, 409, 453, 472, 514, 556, 658, 661, 667, 711, 767, 788], "ζ = 1": [39, 64, 68, 74, 79, 87, 92, 94, 104, 106, 113, 114, 132, 159, 180, 187, 194, 210, 220, 220, 222, 224, 245, 254, 266, 312, 316, 355, 357, 361, 387, 413, 457, 461, 507, 560, 656, 663, 665, 711, 766, 796]}, "(0, 0, ζ)": {"ζ = 0": [0, 0, 0, 68, 74, 88, 97, 103, 109, 110, 125, 128, 138, 162, 172, 177, 188, 188, 217, 227, 228, 239, 249, 274, 277, 289, 335, 346, 361, 368, 375, 393, 447, 504, 513, 522, 659, 659, 689, 730, 772, 776], "ζ = 1/2*": [57, 66, 72, 75, 83, 89, 90, 93, 106, 107, 124, 125, 144, 149, 160, 162, 180, 193, 220, 221, 232, 237, 251, 252, 267, 305, 323, 341, 356, 359, 382, 391, 484, 492, 496, 531, 657, 666, 686, 716, 770, 786], "ζ = 1": [39, 64, 68, 74, 79, 87, 92, 94, 104, 106, 113, 114, 132, 159, 180, 187, 194, 210, 220, 220, 222, 224, 245, 254, 266, 312, 316, 355, 357, 361, 387, 413, 457, 461, 507, 560, 656, 663, 665, 711, 766, 796]}}, "density_of_states": {"bin_width_cm-1": 50, "percent_of_modes": [2, 18, 11, 11, 12, 7, 6, 10, 1, 5, 4, 0, 0, 7, 2, 5, 0]}, "mean_frequency_cm-1": 297, "mean_frequency_by_element_cm-1": {"Ba": 88, "Ga": 236, "O": 420, "S": 262}, "debye_temperature_of_the_mean_frequency_K": 571, "widest_gap_cm-1": 96, "branch_groups": [{"branches": 32, "range_cm-1": [0, 413], "kinetic_energy_percent": {"Ga": 33, "O": 30, "Ba": 19, "S": 19}}, {"branches": 4, "range_cm-1": [447, 560], "kinetic_energy_percent": {"O": 78, "Ga": 21}}, {"branches": 4, "range_cm-1": [656, 730], "kinetic_energy_percent": {"O": 89, "Ga": 10}}, {"branches": 2, "range_cm-1": [766, 810], "kinetic_energy_percent": {"O": 93}}], "zero_point_energy_meV_per_atom": 55.3, "vibrational_free_energy_meV_per_atom": {"50 K": 55, "100 K": 52, "200 K": 38, "298 K": 16, "600 K": -91, "1000 K": -289}, "vibrational_entropy_J_per_K_mol_atoms": {"50 K": 2.8, "100 K": 8.3, "200 K": 18.1, "298 K": 25.6, "600 K": 41.1, "1000 K": 53.4}, "isochoric_heat_capacity_J_per_K_mol_atoms": {"50 K": 5.3, "100 K": 10.9, "200 K": 17.2, "298 K": 20.3, "600 K": 23.5, "1000 K": 24.4}, "isochoric_specific_heat_at_298_K_J_per_g_K": 0.399, "mean_on_site_force_constant_N_per_m": {"Ba": 75, "Ga": 330, "O": 216, "S": 151}, "rms_displacement_along_one_axis_at_298_K_Å": {"Ba": 0.1, "Ga": 0.084, "O": 0.113, "S": 0.096}, "rms_displacement_along_one_axis_at_0_K_Å": {"Ba": 0.04, "Ga": 0.04, "O": 0.063, "S": 0.051}, "rms_displacement_by_axis_at_298_K_Å": {"Ba": {"a": 0.097, "b": 0.109, "c": 0.095}, "Ga": {"a": 0.085, "b": 0.089, "c": 0.079}, "O": {"a": 0.115, "b": 0.125, "c": 0.096}, "S": {"a": 0.104, "b": 0.093, "c": 0.092}}}, "structure": {"cell": {"a": 8.957, "b": 9.911, "c": 5.509}, "sites": [["Ba", "2a", 0, 0, 0], ["Ba", "2b", 0, 0.5, 0.3278], ["Ga", "8e", 0.1951, 0.1879, 0.4879], ["O", "4d", 0, 0.2017, 0.3883], ["O", "8e", 0.2176, 0.1717, 0.8188], ["S", "4c", 0.304, 0, 0.3303]], "relaxed_in": "r²SCAN", "starting_structure": "a calculated one, made by putting other elements into a structure from the Materials Project or the Crystallography Open Database and relaxing it with the learned potential PET-OMat"}, "ground_state": {"method": "r²SCAN", "program": "dft", "energy_above_hull_meV_per_atom": 14, "magnetic_order": "none"}, "notes_on_the_results": {"notes": ["The zone's boundary is listed only where a wave doubles the cell. The softest mode there has 52% of its kinetic energy on Ga, 34% on O and 15% on S. O moves furthest."]}, "run_times": {"this_property": ["r²SCAN single point, 25 runs (14 atoms, 4×4×4 k-mesh): 17 to 35 s each on 4 vCPUs (AMD EPYC), summing to 11 min.", "r²SCAN single point, 80 runs (28 atoms, 32 k-points): 10 to 17 s each on 16 vCPUs (AMD EPYC), summing to 18 min.", "r²SCAN DFPT permittivity and Born charges with their ground state (14 atoms, 45 k-points, further k-points of its own for the field's response): 14 s on 16 vCPUs (AMD EPYC).", "phonopy, phonon spectrum and thermal properties from given force constants (14 atoms): 4 s on 4 vCPUs (AMD EPYC).", "phonopy, phonon density of states from given force constants (14 atoms): 3 s on 4 vCPUs (AMD EPYC).", "phonopy, phonon dispersion from given force constants (14 atoms): 2 s on 4 vCPUs (AMD EPYC).", "Together these used 5.6 vCPU-hours."]}}